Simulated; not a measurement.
{"formula": "Sr2YbRuO6", "space_group": "P2_1/c", "property": "magnetic ground state among collinear orders", "method": {"name": "r²SCAN", "program": "dft", "known_error": "On compounds of Ce, Yb and the actinides in our tests, it told rightly whether a magnet has a net moment or is an antiferromagnet in 29 of 41, and gave moments to 30 of 43 that have no magnetic order."}, "notes": ["The moments are spins alone, and a site's is that within a sphere whose radius is about 0.4 of its atom's shortest bond. That holds only a third to three quarters of a 4d or 5d ion's spin.", "A label such as O1 counts that element's sites, in the structure's order.", "The values with spin–orbit coupling rest on a further run, with no atom moved and the spins started along c. All the others leave it out.", "r²SCAN binds trivalent Yb too weakly, by about 0.6 eV for each Yb atom beyond its usual error, and divalent YbCl₂ by 0.4, in our tests against measurement. It also puts Yb's filled 4f levels too high, which narrows the gap of a compound of divalent Yb or closes it.", "Beside the open 4f shell of trivalent Ce, Eu or Yb, the gap in r²SCAN usually opens at the 4f levels, and was 4 to 8 times too narrow in our tests on five oxides.", "With spin–orbit coupling a gap in r²SCAN is usually too narrow, so it needn't be nearer the real one than the gap without.", "The magnetic orders were compared without spin–orbit coupling, which is strong on Ru, and can change which is lowest."], "caution": "Some of these results are doubtful; see the notes after them.", "structure": {"cell": {"a": 5.742, "b": 5.745, "c": 9.918, "beta": 125.07}, "sites": [["Sr", "4e", 0.2569, 0.029, 0.7509], ["Yb", "2a", 0, 0, 0], ["Ru", "2d", 0.5, 0, 0.5], ["O", "4e", 0.1976, 0.0143, 0.2645], ["O", "4e", 0.2673, 0.7052, 0.0342], ["O", "4e", 0.3343, 0.2307, 0.0365]], "relaxed_in": "r²SCAN", "starting_structure": "a calculated one from the Materials Project"}, "values": {"magnetic_order": "antiferromagnetic", "kind_of_order_is_decided_in_this_method": true, "net_moment_μB_per_formula_unit": 0.0, "site_moments_μB": {"Yb": [0.92, -0.92], "Ru": [1.57, -1.57], "O1": [0.11, -0.11], "O2": [0.09, -0.09], "O3": [0.11, -0.11]}, "with_spin_orbit": {"sizes_of_spin_moments_μB": {"Yb": 0.85, "Ru": 1.56}}, "without_it_on_the_same_k_points": {"sizes_of_spin_moments_μB": {"Yb": 0.92, "Ru": 1.57}}, "list_of_orders": [{"order": "the ground state's order (spins opposed in 2/3 of the Ru–Ru pairs at 5.74 Å, 2/3 of the Yb–Yb pairs at 5.74 Å and half of the Ru–Yb pairs at 4.06 Å)", "energy_meV_per_magnetic_atom": -18.3}, {"order": "spins opposed in 2/3 of the Ru–Ru pairs at 5.74 Å, 2/3 of the Yb–Yb pairs at 5.74 Å and 2/3 of the Ru–Yb pairs at 4.06 Å", "energy_meV_per_magnetic_atom": -17.7}, {"order": "spins opposed in 2/3 of the Ru–Ru pairs at 5.74 Å, none of the Yb–Yb pairs at 5.74 Å and half of the Ru–Yb pairs at 4.06 Å", "energy_meV_per_magnetic_atom": -16.1}, {"order": "Ru opposed to Yb (spins opposed in none of the Ru–Ru pairs at 5.74 Å, none of the Yb–Yb pairs at 5.74 Å and all of the Ru–Yb pairs at 4.06 Å)", "energy_meV_per_magnetic_atom": 0}]}, "measured": ["The measured magnetic order of its Yb atoms is antiferromagnetic, in an A-type pattern, at 2 K, by neutron diffraction, on a powder (Sharma et al., arXiv:2002.10985, 2020).", "The measured ordered moment of its Ru atoms is 2.1 μB, at 2 K, by neutron diffraction, on a powder (Sharma et al., arXiv:2002.10985, 2020).", "A real order can be non-collinear, or repeat over a longer distance than any of the few arrangements that are calculated.", "An ordered moment that is measured by neutrons includes the orbital part, and in an antiferromagnet is lowered by zero-point fluctuations of the spins, while a calculated one is the spin within a sphere."], "ground_state": {"method": "r²SCAN", "program": "dft", "energy_above_hull_meV_per_atom": 0}, "notes_on_the_results": {"notes": ["By their coarse meshes of k-points, the list's energies can be several meV off.", "Ru spins are opposed in 2/3 of the Ru–Ru pairs at 5.74 Å and in 1/3 at 8.12 Å. Yb spins are opposed in 2/3 of the Yb–Yb pairs at 5.74 Å and in 1/3 at 8.12 Å.", "This is the lowest state found from 20 collinear starts. The list's distances and energies, per Yb or Ru atom, are from rougher runs with fewer k-points, on the structure relaxed from parallel spins. With the two compared states relaxed and with the full k-points, this state lies 19.1 meV per Yb or Ru atom below the state that parallel spins led to. Some spins of a parallel start turned over by themselves, so there is no relaxed parallel state to compare with. The list leaves out further states, from −14.4 up.", "The ground state's band edges weren't searched for again with spin–orbit coupling, so its gap with that may be too wide."]}}